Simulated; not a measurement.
{"formula": "YSc2In3Se6", "space_group": "C2/m", "property": "point defect", "of": {"defect": "V on Sc's site"}, "method": {"name": "r²SCAN+rVV10 supercell at one k-point, searched from several starting structures in PBEsol, corrected for its size, and set against HSE06's band edges", "program": "VASP 6.6.1, with our DFT code for the band edges and the permittivity, and pydefect 0.10.1 for the correction", "known_error": "Twenty-nine levels of Ti to Cu, nearly all in tetrahedral semiconductors, were 0.2 eV from measured ones on average, but both in gaps of over 3.5 eV were 0.8 too high; formation energies were 0.5 eV off for Schottky and Frenkel pairs, nearly all in halides, and a like calculation of neutral oxygen vacancies was 0.8 eV off."}, "notes": ["Charges from +2 to −4 were calculated, in a supercell of 48 atoms whose images lie 11.2 Å apart. There, at one mean-value k-point, away from Γ, VASP relaxed 38 defect structures with PBEsol, and then, with r²SCAN+rVV10, the best at each charge that the defect held. A relaxation stops, often at its first step in the second functional, once it is predicted to gain under 4 meV more in the first or 8 meV in the second, and that gain is counted. One that runs out of steps may have up to 50 meV left. The size correction (after Kumagai and Oba) uses a static permittivity of 30 to 54 by axis.", "Only the nearest neighbours are listed, so longer bonds may be left out."], "caution": "Some of these results are doubtful; see the notes after them.", "values": {"stable_charges": null, "transition_levels": null, "formation_energy_with_fermi_level_at_valence_band_top_eV": null, "formation_energy_with_fermi_level_in_mid_gap_eV": null}, "structure": {"cell": {"a": 6.879, "b": 11.895, "c": 7.959, "beta": 106.67}, "sites": [["Y", "2a", 0, 0, 0], ["Sc", "4g", 0, 0.3332, 0], ["In", "2d", 0, 0.5, 0.5], ["In", "4h", 0, 0.1625, 0.5], ["Se", "4i", 0.2799, 0, 0.7994], ["Se", "8j", 0.2414, 0.1733, 0.2053]], "relaxed_in": "r²SCAN+rVV10", "starting_structure": "a calculated one from the Alexandria database"}, "ground_state": {"method": "r²SCAN+rVV10", "program": "our DFT code", "energy_above_hull_meV_per_atom": 40, "magnetic_order": "none"}, "notes_on_the_results": {"notes": ["The band edges are HSE06's, by our DFT code, 0.7 eV apart. Aligned by the mean electrostatic potential, HSE06's valence-band top lies 0.09 eV below r²SCAN+rVV10's, and its conduction-band bottom 0.18 eV above r²SCAN+rVV10's, whose gap is 0.46 eV with the supercell's settings. Unless it is said below, a deep level stays put while those edges move, so its depth changes by that edge's shift.", "The defect's levels aren't settled, since at a charge of −4 the whole cell rearranged. Started from the same rearrangement, the perfect supercell gains nothing that matters in PBEsol, so the rearrangement is the defect's own, and reaches too far for this cell.", "The study goes on without counting those runs of the defect, so none of the numbers below is settled. As the Fermi level rises through the gap, the defect's charge goes from 0 to −1. (0/−1) isn't settled: at a charge of 0, a further hole may well be held like the one before it, but this method can't show by how much. It isn't known whether the defect can turn positive.", "At a charge of −1, with three unpaired electrons and 94% of the atoms' spin on one V, it has 6 Se at 2.73 Å, where Sc had 6 Se at 2.73 Å.", "Formation energy, not settled: −0.02 eV with the Fermi level in mid-gap (0.34 eV or less at the valence-band top and −0.38 eV at the conduction-band bottom), under the conditions of growth that favour the defect most, with chemical potentials, counted from the elements at 0 K, of −0.82 eV for V and −2.98 eV for Sc, in equilibrium with elemental In, solid InSe from the Materials Project, solid Sc₂Se₃ from the Materials Project and solid VSe from the Materials Project. Where the energy is below zero, the defect would form until it had moved the Fermi level. These energies put the crystal 40 meV per atom above its competing phases of other formulas, so it is taken as level with them, which narrows the chemical potentials' range or fixes them.", "At a charge of −4 at least one starting structure didn't settle, or rearranged the whole cell, and is left out. Where V has a partly filled d or f shell, its levels are less sure, since r²SCAN misplaces such a shell.", "These further numbers aren't settled. By r²SCAN+rVV10's own states, at +2, +1, 0, −1, −2 and −4, (0/−1) lies 0.44 eV inside the valence band.", "The remaining notes are on the crystal's structure and ground state.", "In r²SCAN+rVV10, a gap as narrow as this crystal's is often half the real one, or less."]}, "run_times": {"this_property": ["Our DFT code, r²SCAN single point (12 atoms, 30 k-points): 13 s on 4 vCPUs (AMD EPYC).", "Our DFT code, r²SCAN single point (12 atoms, 160 k-points): 11 s on 16 vCPUs (AMD EPYC).", "Our DFT code, r²SCAN single point with band energies, 2 runs (12 atoms, 84 k-points): 10 s (bands at 36 k-points) and 17 s (bands at 135 k-points) on 16 vCPUs (AMD EPYC).", "Our DFT code, HSE06 single point with band energies (12 atoms, 48 k-points, bands at 4 k-points): 3.6 min on 16 vCPUs (AMD EPYC).", "Our DFT code, r²SCAN single point with band energies (12 atoms, 63 k-points, bands at 4 k-points): 14 s on 4 vCPUs (AMD EPYC).", "Our DFT code, r²SCAN DFPT Γ-point phonons, permittivity and Born charges with their ground state (12 atoms, 84 k-points, 525-point k-mesh for the density and further k-points of its own for the field's response): 5.2 min on 16 vCPUs (AMD EPYC).", "pydefect, finite-size charge corrections, 39 runs: 2 to 3 s each on 4 vCPUs, summing to 86 s.", "Its runs, timed or not, include those on the perfect crystal, and any on an element, but not those behind its hull of competing phases."]}}